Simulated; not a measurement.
{"material": "amorphous SiO₂/largely crystalline HfO₂ with an oxide layer of 50% Mg and 50% W", "family": "dipole layers between amorphous silica and largely crystalline hafnia", "design": {"dopant": "Mg", "codopant": "W", "share": 50}, "added_cations_1e14_per_cm2": {"Mg": 3.63, "W": 3.63}, "method": "Learned potentials made this structure. NEP89 quenched the two films, and PET-MAD relaxed them, and then, with every mass set to 25 u, melted the middle of the stack at 5000 K, held it at 3200 K for 4.5 ps, cooled it to 1400 K in 9 ps and then to 100 K, and relaxed it. r²SCAN at 500 eV (PAW, Γ point, dipole correction) then relaxed it for up to 12 steps, towards 0.12 eV/Å. Atoms tagged 0 stayed where the potentials put them, and those tagged 2 moved as one body. The undoped stacks' and crystalline oxides' values were calculated beforehand in the DFT code, with the same PAW files. A threshold shift is the vacuum step of a blank, which is the same stack with a layer of HfO₂, less this stack's.", "check_against_measurements": "This method missed its check: for six elements, differences between mean shifts were 0.32 V off, where 0.25 was allowed and predicting no change gives 0.44. That supports a large change's direction, and not its size. The other quantities are unchecked. No measured shift was compared for W.", "limits": "There is no silicon channel, gate metal or fixed charge, and the layer was put at the interface by hand. The potentials have no explicit long-range electrostatics. PET-MAD's energies favour large dipoles more than r²SCAN's do, so it probably exaggerates differences between layers. The slab's free faces can set its gap. The melt's height is fixed by an assumed volume for each oxide, which the added thickness mostly repeats.", "note": "This is one small glass. Its step scatters from glass to glass by 0.6 to 1.2 V, depending on the layer, so only the mean of many is a prediction. A state's shares are as the DFT code divides it among the atoms, and another division would give other shares.", "zero_of_the_shifts": "The blank only adds HfO₂ to HfO₂, which should shift nothing, yet its vacuum step lies 0.26 ± 0.05 V from that of the stack with no layer, for an unknown cause. So the zero of these shifts is unsure by about that much, and those from the blank were mostly more negative than the measured ones. This layer's mean shift is negative from the blank and positive from the stack with no layer, so the calculation doesn't show which way it moves a threshold.", "threshold_shift_of_all_cells_V": {"mean": -0.218, "standard_error": 0.084, "cells": 128, "mean_from_the_stack_with_no_layer": 0.047}, "r2SCAN": {"vacuum_step_hafnia_less_silica_eV": -1.498, "slab_gap_eV": 2.95, "highest_filled_state_shares": {"O": 0.95, "Si": 0.04, "Hf": 0.0, "Mg": 0.01, "W": 0.0}, "lowest_empty_state_shares": {"O": 0.39, "Si": 0.0, "Hf": 0.06, "Mg": 0.0, "W": 0.54}, "threshold_shift_V": -0.43, "largest_force_left_eV_per_angstrom": 0.111, "dopants": {"Mg": {"effective_coordination_number": 3.91, "oxygen_bond_angstrom": 2.011, "share_of_its_oxygens_on_Si": 0.47, "share_of_its_oxygens_on_Hf": 0.35}, "W": {"effective_coordination_number": 4.42, "oxygen_bond_angstrom": 1.824, "share_of_its_oxygens_on_Si": 0.16, "share_of_its_oxygens_on_Hf": 0.68}}, "Si_O_Si_bridges": 44, "oxygens_on_one_Si": 9, "O_O_bonds": 0}, "structure_from_the_learned_potentials": {"cell_angstrom": [10.5, 10.5, 29.0], "elements": "O O O O Si O O Si Si Si O O Si O O O O Si Si O O O O O Si Si O Si O O O O O Si Si Si O Si Si Si Si O O O O O O Si O O O O O O O O O O Si Si Si O O Si O O Si O O O Si O O O O O Hf O O Hf O O O O Hf O O O O O O O Hf O Hf O Hf O O Hf O O Hf Hf Hf Hf O Hf Hf O O Hf O O Hf O O O O O O Hf Hf O Hf O O O O O Hf Hf Hf O O Hf O Hf O O Hf O O O Mg O W O O O O W Mg W Mg O Mg O O O O W O O O O O O", "tags": "101101000001100010010001011001010111111110001101100101011110111010010001211112222122122111112211122211121112211212122121211121121212222212211222111111111111111111111111", "positions_angstrom": [[2.835, 7.011, 9.964], [8.428, 9.501, 7.197], [1.05, 2.787, 9.474], [1.989, 7.194, 12.546], [6.46, 1.243, 5.72], [9.436, 4.645, 10.91], [7.334, 5.438, 5.437], [0.918, 10.482, 6.234], [5.293, 10.36, 7.965], [8.407, 6.592, 5.896], [3.147, 2.494, 5.803], [8.652, 3.481, 12.984], [8.412, 9.714, 10.194], [2.041, 4.934, 5.773], [6.105, 4.55, 7.687], [6.341, 0.931, 7.313], [5.237, 0.027, 9.562], [0.314, 2.493, 8.047], [7.405, 8.448, 7.892], [2.045, 9.897, 9.746], [0.814, 1.424, 6.957], [8.409, 8.034, 5.065], [5.873, 8.886, 7.504], [4.935, 5.156, 9.95], [0.693, 5.272, 6.641], [5.038, 1.434, 10.389], [5.94, 1.646, 11.702], [3.574, 0.929, 5.848], [9.287, 2.164, 8.44], [5.048, 2.624, 9.315], [3.861, 0.274, 7.324], [3.507, 1.231, 10.94], [2.281, 0.068, 5.336], [0.749, 9.234, 9.057], [3.196, 7.427, 11.48], [10.235, 3.721, 13.46], [6.699, 5.007, 11.918], [1.387, 6.422, 9.446], [8.541, 2.021, 9.851], [8.022, 4.112, 11.566], [2.694, 10.319, 11.184], [7.872, 6.982, 7.388], [10.147, 10.115, 5.286], [5.003, 0.852, 5.05], [8.526, 9.481, 11.751], [0.438, 7.748, 9.621], [0.218, 3.897, 7.306], [5.755, 1.501, 13.344], [1.639, 0.277, 12.263], [9.927, 5.966, 5.87], [1.153, 6.205, 7.869], [4.544, 6.629, 12.036], [7.592, 0.254, 5.06], [3.609, 9.01, 11.622], [3.555, 4.084, 7.814], [7.725, 0.631, 9.858], [7.515, 3.18, 10.312], [7.073, 0.62, 13.763], [0.347, 3.72, 10.708], [6.264, 4.364, 6.055], [5.061, 5.059, 11.58], [9.973, 10.025, 9.727], [1.202, 5.107, 10.319], [4.898, 4.13, 8.727], [9.724, 2.076, 10.958], [6.743, 2.852, 5.605], [3.355, 4.049, 6.188], [0.894, 3.358, 12.275], [0.94, 9.397, 7.438], [4.732, 4.597, 5.5], [8.635, 9.6, 5.587], [7.644, 8.51, 9.478], [4.508, 9.529, 22.134], [0.215, 9.474, 19.231], [8.828, 2.552, 18.545], [6.16, 3.144, 17.935], [8.89, 1.225, 15.032], [7.276, 0.783, 23.894], [1.978, 9.527, 21.928], [0.736, 2.53, 23.516], [7.276, 7.785, 23.906], [5.477, 6.241, 18.775], [7.276, 4.278, 23.9], [4.833, 4.283, 23.943], [7.185, 9.783, 19.86], [4.833, 7.777, 23.945], [4.512, 2.532, 22.129], [2.452, 0.881, 15.725], [5.946, 4.145, 20.149], [10.2, 0.939, 16.529], [3.321, 4.341, 20.23], [8.029, 7.814, 20.275], [5.981, 2.53, 23.523], [9.755, 9.529, 22.137], [1.978, 5.954, 19.731], [10.423, 2.649, 14.669], [4.664, 4.436, 18.558], [4.834, 0.782, 23.945], [7.227, 6.038, 21.945], [5.98, 9.529, 23.526], [1.518, 6.353, 15.728], [8.45, 4.33, 20.321], [7.128, 2.546, 19.732], [0.731, 6.03, 23.519], [2.168, 2.6, 19.744], [2.11, 9.554, 19.667], [3.008, 0.757, 20.272], [3.393, 7.78, 22.414], [5.976, 6.031, 23.526], [8.372, 6.032, 18.298], [4.235, 1.176, 13.615], [8.64, 7.781, 22.428], [0.814, 4.149, 19.867], [7.226, 9.531, 21.941], [7.096, 5.937, 19.832], [4.51, 6.032, 22.126], [10.088, 4.284, 23.947], [2.865, 7.773, 20.208], [2.03, 7.783, 23.892], [6.031, 0.827, 19.629], [9.756, 6.033, 22.133], [9.729, 4.565, 18.627], [9.647, 0.646, 18.444], [7.62, 4.574, 15.834], [3.396, 4.281, 22.411], [2.662, 9.307, 17.668], [9.381, 7.836, 13.716], [1.983, 2.532, 21.928], [1.0, 1.493, 18.567], [2.03, 4.277, 23.885], [0.684, 7.049, 14.005], [3.398, 0.78, 22.411], [8.644, 4.282, 22.426], [10.089, 0.781, 23.946], [9.759, 2.534, 22.133], [0.735, 9.527, 23.518], [8.531, 0.715, 20.312], [8.646, 0.781, 22.423], [2.029, 0.778, 23.882], [8.296, 9.59, 18.243], [1.297, 2.456, 16.579], [1.98, 6.036, 21.932], [10.087, 7.778, 23.95], [7.232, 2.536, 21.939], [10.313, 0.444, 11.834], [1.195, 8.865, 15.086], [6.405, 3.398, 15.978], [2.968, 2.997, 17.954], [4.122, 3.957, 12.197], [4.028, 9.012, 15.095], [7.351, 1.846, 16.182], [8.178, 9.206, 13.708], [3.011, 2.39, 12.649], [3.011, 5.35, 15.965], [9.386, 7.854, 18.73], [6.629, 8.355, 13.532], [4.865, 7.714, 13.819], [0.254, 3.997, 17.07], [6.018, 2.939, 14.215], [0.309, 6.494, 18.933], [8.298, 9.664, 15.428], [2.588, 9.626, 15.88], [9.602, 0.156, 13.565], [2.981, 5.705, 17.847], [2.421, 3.794, 15.29], [3.981, 6.259, 14.812], [10.464, 5.251, 13.828], [4.79, 4.436, 16.41]]}, "structure_after_r2SCAN": {"cell_angstrom": [10.5, 10.5, 29.0], "elements": "O O O O Si O O Si Si Si O O Si O O O O Si Si O O O O O Si Si O Si O O O O O Si Si Si O Si Si Si Si O O O O O O Si O O O O O O O O O O Si Si Si O O Si O O Si O O O Si O O O O O Hf O O Hf O O O O Hf O O O O O O O Hf O Hf O Hf O O Hf O O Hf Hf Hf Hf O Hf Hf O O Hf O O Hf O O O O O O Hf Hf O Hf O O O O O Hf Hf Hf O O Hf O Hf O O Hf O O O Mg O W O O O O W Mg W Mg O Mg O O O O W O O O O O O", "tags": "101101000001100010010001011001010111111110001101100101011110111010010001211112222122122111112211122211121112211212122121211121121212222212211222111111111111111111111111", "positions_angstrom": [[2.869, 7.021, 9.954], [8.428, 9.501, 7.197], [1.061, 2.79, 9.466], [2.023, 7.255, 12.539], [6.46, 1.243, 5.72], [9.468, 4.67, 10.875], [7.334, 5.438, 5.437], [0.918, 10.482, 6.234], [5.293, 10.36, 7.965], [8.407, 6.592, 5.896], [3.147, 2.494, 5.803], [8.692, 3.548, 12.975], [8.416, 9.729, 10.197], [2.041, 4.934, 5.773], [6.105, 4.55, 7.687], [6.341, 0.931, 7.313], [5.244, 0.04, 9.563], [0.314, 2.493, 8.047], [7.405, 8.448, 7.892], [2.056, 9.918, 9.74], [0.814, 1.424, 6.957], [8.409, 8.034, 5.065], [5.873, 8.886, 7.504], [4.947, 5.173, 9.94], [0.693, 5.272, 6.641], [5.042, 1.443, 10.395], [5.952, 1.668, 11.702], [3.574, 0.929, 5.848], [9.287, 2.164, 8.44], [5.06, 2.633, 9.324], [3.861, 0.274, 7.324], [3.514, 1.248, 10.952], [2.281, 0.068, 5.336], [0.763, 9.243, 9.058], [3.23, 7.454, 11.464], [10.28, 3.77, 13.442], [6.733, 5.054, 11.9], [1.419, 6.426, 9.442], [8.55, 2.038, 9.856], [8.055, 4.159, 11.55], [2.706, 10.332, 11.18], [7.872, 6.982, 7.388], [10.147, 10.115, 5.286], [5.003, 0.852, 5.05], [8.521, 9.532, 11.764], [0.474, 7.754, 9.634], [0.218, 3.897, 7.306], [5.781, 1.553, 13.349], [1.648, 0.258, 12.268], [9.927, 5.966, 5.87], [1.153, 6.205, 7.869], [4.572, 6.661, 12.037], [7.592, 0.254, 5.06], [3.645, 9.035, 11.596], [3.555, 4.084, 7.814], [7.737, 0.648, 9.866], [7.536, 3.204, 10.323], [7.11, 0.694, 13.763], [0.373, 3.735, 10.694], [6.264, 4.364, 6.055], [5.095, 5.093, 11.57], [9.98, 10.018, 9.728], [1.248, 5.111, 10.316], [4.898, 4.13, 8.727], [9.744, 2.099, 10.953], [6.743, 2.852, 5.605], [3.355, 4.049, 6.188], [0.918, 3.369, 12.261], [0.94, 9.397, 7.438], [4.732, 4.597, 5.5], [8.635, 9.6, 5.587], [7.653, 8.52, 9.481], [4.439, 9.591, 22.156], [0.189, 9.54, 19.262], [8.823, 2.611, 18.593], [6.18, 3.212, 17.94], [8.909, 1.312, 15.008], [7.208, 0.844, 23.916], [1.91, 9.589, 21.95], [0.668, 2.591, 23.538], [7.208, 7.847, 23.928], [5.455, 6.291, 18.794], [7.208, 4.34, 23.922], [4.765, 4.345, 23.965], [7.144, 9.844, 19.864], [4.765, 7.839, 23.967], [4.444, 2.593, 22.151], [2.432, 0.944, 15.726], [5.92, 4.186, 20.164], [10.176, 1.03, 16.549], [3.301, 4.399, 20.249], [7.998, 7.874, 20.302], [5.913, 2.592, 23.545], [9.687, 9.59, 22.159], [1.963, 6.017, 19.746], [10.453, 2.718, 14.669], [4.653, 4.482, 18.576], [4.766, 0.844, 23.967], [7.159, 6.1, 21.967], [5.912, 9.591, 23.548], [1.524, 6.391, 15.726], [8.42, 4.395, 20.343], [7.106, 2.599, 19.744], [0.663, 6.092, 23.541], [2.142, 2.656, 19.765], [2.077, 9.621, 19.683], [2.972, 0.815, 20.304], [3.325, 7.841, 22.436], [5.908, 6.092, 23.548], [8.355, 6.086, 18.329], [4.267, 1.211, 13.626], [8.572, 7.843, 22.449], [0.802, 4.216, 19.876], [7.158, 9.593, 21.963], [7.071, 5.993, 19.849], [4.442, 6.093, 22.148], [10.02, 4.345, 23.969], [2.832, 7.842, 20.23], [1.961, 7.845, 23.914], [6.001, 0.893, 19.639], [9.688, 6.095, 22.155], [9.717, 4.624, 18.656], [9.618, 0.701, 18.45], [7.613, 4.673, 15.82], [3.328, 4.343, 22.433], [2.658, 9.385, 17.69], [9.417, 7.895, 13.728], [1.915, 2.594, 21.95], [0.97, 1.55, 18.606], [1.962, 4.338, 23.907], [0.72, 7.104, 14.002], [3.33, 0.842, 22.433], [8.576, 4.344, 22.448], [10.021, 0.843, 23.968], [9.691, 2.595, 22.155], [0.667, 9.589, 23.54], [8.49, 0.767, 20.331], [8.578, 0.843, 22.445], [1.961, 0.839, 23.904], [8.27, 9.65, 18.262], [1.29, 2.517, 16.602], [1.912, 6.098, 21.954], [10.019, 7.84, 23.972], [7.164, 2.597, 21.961], [10.33, 0.468, 11.831], [1.211, 8.901, 15.121], [6.423, 3.471, 15.986], [2.958, 3.043, 17.98], [4.169, 3.99, 12.201], [4.041, 9.079, 15.11], [7.401, 1.943, 16.2], [8.206, 9.262, 13.727], [3.046, 2.433, 12.663], [3.018, 5.393, 15.98], [9.363, 7.914, 18.757], [6.66, 8.401, 13.604], [4.881, 7.759, 13.846], [0.244, 4.052, 17.093], [6.044, 2.99, 14.229], [0.299, 6.563, 18.958], [8.332, 9.749, 15.438], [2.599, 9.692, 15.896], [9.634, 0.217, 13.572], [2.963, 5.749, 17.864], [2.428, 3.838, 15.3], [3.991, 6.302, 14.826], [10.535, 5.303, 13.777], [4.79, 4.478, 16.428]]}, "run_times": ["melt and quench of 2 cells with the learned potential PET-MAD, 64 runs (168 atoms): 2,163 to 6,279 s each on 4 vCPUs (AMD EPYC, Intel Xeon).", "r²SCAN relaxation, 128 runs (168 atoms): 108 to 1,215 s each on 16 vCPUs (AMD EPYC, Intel Xeon).", "HSE06 single point, 4 runs (168 atoms): 489 to 774 s each on 16 vCPUs (AMD EPYC)."]}